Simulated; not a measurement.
{"material": "amorphous Si₅₅Mg₃₅Zr₁₀ oxide", "family": "silicate glasses and oxynitrides", "design": {"base": "Si", "second": "Zr", "second_percent": 10, "third": "Mg", "third_percent": 35, "fourth": null, "fourth_percent": 0, "nitrogen": 0}, "nominal_atomic_percent": {"Mg": 13.21, "O": 62.26, "Si": 20.75, "Zr": 3.77}, "method": "The learned potential PET-MAD-S 1.6 cooled 6 melts of about 100 atoms (starting temperature 3800 to 4000 K) at 83 to 87 K/ps, with its pressure corrected to DFT's, to 45% of their starting temperature, and then to 300 K in a few ps. r²SCAN+rVV10 then relaxed each glass's atoms and volume at 0 K. Springs kept the hot anions from pairing. So fast a quench leaves more disorder than a real glass has, and the composition may really crystallise or unmix. VASP then calculated the cells in r²SCAN+rVV10 at one k-point, without spin. A cell counts as relaxed if no force is over 0.15 eV/Å. A learned potential proposes how the ions follow a strain or a field, and directions in which it slides are pinned. That can leave one cell's modulus a fifth too high. The moduli are Voigt's averages, an upper bound. Neighbours are counted within 1.32 times the cation's usual distance to its three nearest anions, and their means are over the cations. The mean bond length averages each kind of bond's median. The formation energy is from the elements' crystals and molecules, whose runs had their own cutoff and k-meshes, with no correction. The electrons' responses are plain r²SCAN's. The spectrum is of independent electrons on a finer mesh, with the empty bands raised by HSE06's shift. Tauc's line is fitted where α is 30,000 to 200,000 per cm, and no gap is given where it ends well below the cells' lowest transitions. The index is at 633 nm, from ε∞ in a finite field, with that spectrum's dispersion.", "check_against_measurements": {"summary": "Against measurements on dense films and bulk glasses of oxides and oxynitrides, this method's mean error, and its root-mean-square error in a change, were: density 1% low and 5% (45 cases); Young's modulus 18% low and 21% (29 cases); index 1% high and 3% (34 cases); dielectric constant κ 3% low and 37% (76 cases); Tauc gap 13% low and 23% (31 cases, and 1 with no value). Over amorphous materials of all sorts, they were 1% high and 2% for 50 bond lengths, and 1% high and 13% for 53 coordination numbers. No formation energy or thermal conductivity was compared.", "properties": {"density": {"bar": "met", "least_change_taken_as_resolved": "12%"}, "Young's modulus": {"bar": "missed, with an error in a change of 21% (23% among films), against a bar of 11% and 64% for predicting no change", "least_change_taken_as_resolved": "26%"}, "refractive index": {"bar": "missed, with an error in a change of 4.1% among films, against a bar of 3.5% and 19% for predicting no change", "least_change_taken_as_resolved": "7%"}, "dielectric constant κ": {"bar": "missed, with an error in a change of 37% (45% among films), against a bar of 15% and 90% for predicting no change", "least_change_taken_as_resolved": "57%"}, "Tauc gap": {"bar": "missed, with an error in a change of 23%, against a bar of 9% and 39% for predicting no change", "least_change_taken_as_resolved": "26%"}, "mean bond length": {"bar": "missed, with an error in a change of 2.7% among films, against a bar of 2% and 22% for predicting no change", "least_change_taken_as_resolved": "4%"}, "mean coordination number": {"bar": "missed, with an error in a change of 13% (15% among films), against a bar of 10% and 69% for predicting no change", "least_change_taken_as_resolved": "17%"}}}, "density_g_per_cm3": {"mean": 2.957, "standard_error": 0.042, "cells": 6}, "youngs_modulus_gpa": {"mean": 90.463, "standard_error": 4.864, "cells": 6}, "refractive_index": {"mean": 1.636, "standard_error": 0.012, "cells": 4}, "static_dielectric_constant": {"mean": 7.479, "standard_error": 0.288, "cells": 4}, "tauc_gap_ev": {"mean": 5.711, "standard_error": 0.108, "cells": 4}, "mean_coordination": {"mean": 4.522, "standard_error": 0.026, "cells": 6}, "mean_bond_length_angstrom": {"mean": 1.849, "standard_error": 0.004, "cells": 6}, "formation_energy_ev_per_atom": {"mean": -3.039, "standard_error": 0.002, "cells": 6}, "reuss_lower_bound_on_youngs_modulus_gpa": 75.072, "neighbours": {"Mg": {"O": {"number": 4.873, "median_distance_angstrom": 2.036}}, "O": {"Mg": {"number": 1.032, "median_distance_angstrom": 2.036}, "Si": {"number": 1.335, "median_distance_angstrom": 1.629}, "Zr": {"number": 0.373, "median_distance_angstrom": 2.118}}, "Si": {"O": {"number": 4.016, "median_distance_angstrom": 1.629}}, "Zr": {"O": {"number": 6.043, "median_distance_angstrom": 2.118}}}, "spectrum": {"note": "Near and below the gap it includes the defect states that so fast a quench leaves.", "photon_energy_ev": [4.7, 5.2, 5.7, 6.2, 6.7, 7.2, 7.7, 8.2, 8.7], "epsilon_2": [0.0, 0.002, 0.037, 0.112, 0.335, 0.667, 1.031, 1.228, 1.313]}, "notes_on_the_results": {"remarks": ["HSE06's highest filled and lowest empty levels at Γ, which may be a defect's, lie 5.54, 5.63, 5.31, 5.30 eV apart in the cells. It puts the six levels on each side of the gap 1.23 eV further apart, on average, than r²SCAN does.", "Tauc's line is fitted to the cells' mean r²SCAN spectrum of independent electrons, raised by that much, where α is 30,000 to 200,000 cm⁻¹. α first reaches 10,000 cm⁻¹ at 6.05 eV and 100,000 cm⁻¹ at 7.05 eV.", "The cells' own indices are 1.622, 1.623, 1.629, 1.670, and those cells' mean density is 2.982 g/cm³."]}, "run_times": ["melt and quench on the learned potential PET-MAD-S 1.6 (with VASP's single points, to correct its pressure), 6 runs (98 to 103 atoms): 3,268 to 10,056 s each on 4 vCPUs (AMD EPYC, Intel Xeon).", "r²SCAN+rVV10 relaxation in VASP, 6 runs (98 to 103 atoms): 189 to 374 s each on 16 vCPUs (AMD EPYC).", "r²SCAN response to a field in VASP, 4 runs (98 to 101 atoms): 616 to 1,595 s each on 16 vCPUs (AMD EPYC, Intel Xeon).", "r²SCAN response to a field in VASP (again, by damped steps, as the Born charges had missed their sum rule) (101 atoms): 1,040 s on 16 vCPUs (Intel Xeon).", "r²SCAN+rVV10 force constants in VASP, 4 runs (98 to 101 atoms): 400 to 516 s each on 16 vCPUs (AMD EPYC, Intel Xeon).", "r²SCAN+rVV10 elastic constants in VASP, 6 runs (98 to 103 atoms): 715 to 997 s each on 16 vCPUs (AMD EPYC).", "HSE06 levels in VASP, 4 runs (98 to 101 atoms): 125 to 268 s each on 16 vCPUs (AMD EPYC, Intel Xeon).", "r²SCAN optical spectrum in VASP, 4 runs (98 to 101 atoms): 584 to 699 s each on 16 vCPUs (AMD EPYC)."]}